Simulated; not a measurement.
{"formula": "NiRh4Pt4", "space_group": "I4/mmm", "property": "magnetocrystalline anisotropy and orbital moments", "method": {"name": "r²SCAN with spin–orbit coupling, in the projected form, by second variation, summed by tetrahedra, without the spins' canting", "program": "dft", "known_error": "On 20 ferromagnetic metals in our tests, given their measured structures and orders, it had the measured easy direction for 16 and the anisotropy constant within a factor of two for 10, but another order can reverse its sign. r²SCAN has no unique form for spins that can tilt. On 60 random magnets with small cells, in the DFT code but with smearing, older PAW data and coarser k-meshes, the spin–orbit part in its multicollinear form, which we trust less, differed from the projected form's by a median of 21%, and had the other sign for 6."}, "notes": ["With so heavy an element, second variation can be a third off a self-consistent result.", "The anisotropy is for 0 K, and includes the dipolar energy. We haven't tested the orbital moments against measurements.", "The remaining notes are on the crystal's structure and ground state.", "r²SCAN can give a metal moments that are too large, or that the real one lacks, and can choose the wrong order."], "values": {"anisotropy_constant_MJ_per_m3": -1.06, "anisotropy_energy_meV_per_magnetic_atom": -0.17, "easy_plane_at_right_angles_to": "c", "direction_is_clear_of_the_k_point_error": true, "field_that_turns_it_out_of_the_plane_T": 5.6, "spin_magnetisation_T": 0.47, "orbital_moments_μB": {"spins along c": {"Ni": 0.027, "Rh": 0.041, "Pt": 0.07}, "spins along a": {"Ni": 0.027, "Rh": 0.037, "Pt": 0.079}}}, "structure": {"cell": {"a": 8.191, "c": 3.818}, "sites": [["Ni", "2a", 0, 0, 0], ["Rh", "8i", 0.3375, 0, 0], ["Pt", "8h", 0.3357, 0.3357, 0]], "relaxed_in": "r²SCAN", "starting_structure": "a calculated one from the Alexandria database"}, "ground_state": {"method": "r²SCAN", "program": "dft", "energy_above_hull_meV_per_atom": 23, "magnetic_order": "ferromagnetic"}, "notes_on_the_results": {"notes": ["Spin–orbit coupling is added to the collinear state by second variation. In r²SCAN the spin moments within atomic spheres are Ni 1.14, Rh 0.72, Pt 0.34 μB. The magnetic atoms are taken to be those of Ni and Rh.", "The spins lie in the plane at right angles to c. Along c they cost 0.170 meV per magnetic atom more, so K = −1.06 MJ/m³, to within about 0.19 from the k-points and how they are summed.", "In meV per magnetic atom, the energy along a less that along c is made of −0.201 from spin–orbit coupling in second variation with smearing, +0.031 from removing the smearing and +0.000 from the dipolar fields between the atoms (without a sample's shape). Half the change in each element's spin–orbit energy is Ni +0.102, Rh −0.047, Pt −0.380. That splits what two elements cause together equally between them, and would add up to the first part if second order were exact. Here the shares add up to −0.325, which is far from it, so they are at best a rough guide to which element causes the anisotropy.", "Orbital moments are means over a site's atoms, projected on orthogonalised (Löwdin) atomic orbitals, in second variation, and positive where parallel to the atom's spin.", "As a magnet it has no easy axis, and so no magnetic hardness.", "The dipolar part is summed over the spin density of the run without spin–orbit coupling. It leaves out each atom's field on itself, taking an atom to be all the points that lie nearest to it.", "In its projected form, r²SCAN sees the spin density only along the direction that is being tested, so a tilt of the spins away from that direction has no exchange field. Symmetry lets the spins cant when they lie along some of these directions. The projected form leaves out the energy of that canting, which can exceed the whole anisotropy, and reverse its sign.", "By the DFT code's own check, second variation's spin–orbit part may be off even in sign, through terms of higher order in the coupling or too coarse a k-mesh.", "The finest k-mesh has 9,720 points. The directions' energies are summed on it by tetrahedra, which have no smearing but converge more slowly with the k-mesh. The density, the spin and orbital moments and the elements' shares have a Gaussian smearing of 0.1 eV. The PAW data and the cutoff, of 627 eV, are the defaults of the DFT code."]}, "run_times": {"this_property": ["r²SCAN single point (9 atoms, 360 k-points, spin-polarised): 37 s on 4 vCPUs (Intel Xeon).", "NumPy and SciPy, dipolar sum over the spin density: 6 s on 4 vCPUs (Intel Xeon).", "r²SCAN single point with force-theorem magnetic anisotropy, continued from the converged state, 2 runs (9 atoms, 360 k-points, spin-polarised): 4.6 min (2,880-point k-mesh for the non-self-consistent bands) and 12 min (9,720-point k-mesh for the non-self-consistent bands) on 4 vCPUs (Intel Xeon).", "Together these used 71 vCPU-minutes."]}}